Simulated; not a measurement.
{"formula": "SmCrS3", "space_group": "Pnma", "property": "infrared spectrum", "method": {"name": "r²SCAN, from the harmonic vibrations at Γ and the Born charges, with those charges from Berry phases, and with the electronic permittivity in PBEsol+U (U = 2.8 eV on Cr)", "program": "our DFT code", "known_error": "In our tests of r²SCAN on 200 measured infrared and Raman lines of 41 crystals, half of the frequencies were within 1.6% and nine in ten within 7%, soft ones worst, but no intensity was compared with a measurement; none of those tests used our PAW files with 4f in the core or was on a magnet."}, "notes": ["By symmetry, the optical modes are 10Ag + 5B1g + 10B2g + 5B3g, seen in Raman spectra alone; 9B1u + 4B2u + 9B3u, seen in infrared spectra alone; and 5Au, seen in neither.", "Only a few kinds of bond are examined in naming a mode's motion, so it may also stretch others.", "The lines are at their harmonic, transverse frequencies. Stability away from Γ wasn't calculated. Intensities are areas, averaged over directions and for a mole of the formula as it's written. A relative one has the largest as 100, and is null where symmetry forbids the line. Brackets give the direction of the field that is absorbed. Only the main shares of the kinetic energy are given.", "The remaining notes are on the crystal's structure and ground state.", "The measured crystal that matches it was made under high pressure, and may be only metastable at normal pressure.", "Sm is calculated as trivalent, with its 4f electrons held in the core, so their moment and levels are left out. Its PAW file is pslibrary's, regenerated with an added f projector that was set by agreement with VASP.", "Sm's empty 4f level may really lie below the conduction band, and narrow the gap.", "r²SCAN can choose the wrong magnetic order, or give one to a crystal that really has none."], "caution": "Some of these results are doubtful; see the notes after them.", "structure": {"cell": {"a": 7.668, "b": 3.749, "c": 13.037}, "sites": [["Sm", "4c", 0.0908, 0.25, 0.1712], ["Cr", "4c", 0.345, 0.25, 0.949], ["S", "4c", 0.1943, 0.25, 0.7894], ["S", "4c", 0.3394, 0.25, 0.5058], ["S", "4c", 0.4833, 0.25, 0.1113]], "relaxed_in": "r²SCAN", "starting_structure": "a calculated one from the Materials Project"}, "values": {"infrared_active_lines": 22, "strongest_line_cm-1": 247, "its_intensity_km_per_mol": 427, "total_intensity_km_per_mol": 2192, "highest_polar_longitudinal_frequency_cm-1": 385, "lines": [{"frequency_cm-1": 63, "symmetry": "Ag", "relative_intensity": null, "raman_active": true, "kinetic_energy": "Sm 92%"}, {"frequency_cm-1": 71, "symmetry": "B1g", "relative_intensity": null, "raman_active": true, "kinetic_energy": "Sm 89%"}, {"frequency_cm-1": 78, "symmetry": "Au", "relative_intensity": null, "raman_active": false, "kinetic_energy": "Sm 61%, S 22%, Cr 17%"}, {"frequency_cm-1": 83, "symmetry": "B1u (∥ c)", "relative_intensity": 0, "raman_active": false, "kinetic_energy": "S 41%, Cr 32%, Sm 27%"}, {"frequency_cm-1": 93, "symmetry": "B3g", "relative_intensity": null, "raman_active": true, "kinetic_energy": "Sm 98%"}, {"frequency_cm-1": 94, "symmetry": "B3u (∥ a)", "relative_intensity": 8, "raman_active": false, "kinetic_energy": "Sm 82%"}, {"frequency_cm-1": 99, "symmetry": "Ag", "relative_intensity": null, "raman_active": true, "kinetic_energy": "Sm 69%, S 16%, Cr 15%"}, {"frequency_cm-1": 104, "symmetry": "B2g", "relative_intensity": null, "raman_active": true, "kinetic_energy": "Sm 77%"}, {"frequency_cm-1": 109, "symmetry": "Au", "relative_intensity": null, "raman_active": false, "kinetic_energy": "Cr 38%, Sm 37%, S 25%"}, {"frequency_cm-1": 109, "symmetry": "B2u (∥ b)", "relative_intensity": 6, "raman_active": false, "kinetic_energy": "Sm 41%, Cr 36%, S 23%"}, {"frequency_cm-1": 112, "symmetry": "B3u (∥ a)", "relative_intensity": 23, "raman_active": false, "kinetic_energy": "Sm 52%, S 30%, Cr 18%"}, {"frequency_cm-1": 122, "symmetry": "B2g", "relative_intensity": null, "raman_active": true, "kinetic_energy": "Sm 93%"}, {"frequency_cm-1": 123, "symmetry": "B1g", "relative_intensity": null, "raman_active": true, "kinetic_energy": "Cr 63%, S 35%"}, {"frequency_cm-1": 132, "symmetry": "B1u (∥ c)", "relative_intensity": 39, "raman_active": false, "kinetic_energy": "Sm 49%, S 31%, Cr 20%"}, {"frequency_cm-1": 133, "symmetry": "B3g", "relative_intensity": null, "raman_active": true, "kinetic_energy": "Cr 69%, S 30%"}, {"frequency_cm-1": 138, "symmetry": "B1u (∥ c)", "relative_intensity": 11, "raman_active": false, "kinetic_energy": "Sm 67%, S 22%"}, {"frequency_cm-1": 140, "symmetry": "B2g", "relative_intensity": null, "raman_active": true, "kinetic_energy": "S 51%, Cr 31%, Sm 18%"}, {"frequency_cm-1": 147, "symmetry": "Ag", "relative_intensity": null, "raman_active": true, "kinetic_energy": "S 49%, Sm 30%, Cr 20%"}, {"frequency_cm-1": 155, "symmetry": "B3u (∥ a)", "relative_intensity": 4, "raman_active": false, "kinetic_energy": "Cr 52%, S 44%"}, {"frequency_cm-1": 167, "symmetry": "Ag", "relative_intensity": null, "raman_active": true, "kinetic_energy": "S 54%, Cr 45%"}, {"frequency_cm-1": 188, "symmetry": "B2g", "relative_intensity": null, "raman_active": true, "kinetic_energy": "Cr 55%, S 40%"}, {"frequency_cm-1": 208, "symmetry": "B3u (∥ a)", "relative_intensity": 36, "raman_active": false, "kinetic_energy": "S 94%"}, {"frequency_cm-1": 208, "symmetry": "B1u (∥ c)", "relative_intensity": 22, "raman_active": false, "kinetic_energy": "S 93%"}, {"frequency_cm-1": 210, "symmetry": "Au", "relative_intensity": null, "raman_active": false, "kinetic_energy": "S 100%"}, {"frequency_cm-1": 210, "symmetry": "B3g", "relative_intensity": null, "raman_active": true, "kinetic_energy": "S 99%"}, {"frequency_cm-1": 218, "symmetry": "B1g", "relative_intensity": null, "raman_active": true, "kinetic_energy": "S 85%"}, {"frequency_cm-1": 219, "symmetry": "B2u (∥ b)", "relative_intensity": 36, "raman_active": false, "kinetic_energy": "S 91%"}, {"frequency_cm-1": 224, "symmetry": "Ag", "relative_intensity": null, "raman_active": true, "kinetic_energy": "S 83%"}, {"frequency_cm-1": 238, "symmetry": "B2g", "relative_intensity": null, "raman_active": true, "kinetic_energy": "S 78%, Cr 22%"}, {"frequency_cm-1": 242, "symmetry": "Ag", "relative_intensity": null, "raman_active": true, "kinetic_energy": "S 76%, Cr 23%"}, {"frequency_cm-1": 247, "symmetry": "B2u (∥ b)", "relative_intensity": 100, "raman_active": false, "kinetic_energy": "S 87%", "motion": "stretches Cr–S"}, {"frequency_cm-1": 248, "symmetry": "Au", "relative_intensity": null, "raman_active": false, "kinetic_energy": "S 85%", "motion": "stretches Cr–S"}, {"frequency_cm-1": 252, "symmetry": "B3u (∥ a)", "relative_intensity": 8, "raman_active": false, "kinetic_energy": "S 91%"}, {"frequency_cm-1": 255, "symmetry": "B2g", "relative_intensity": null, "raman_active": true, "kinetic_energy": "S 97%"}, {"frequency_cm-1": 272, "symmetry": "B1u (∥ c)", "relative_intensity": 3, "raman_active": false, "kinetic_energy": "S 73%, Cr 27%"}, {"frequency_cm-1": 272, "symmetry": "B3g", "relative_intensity": null, "raman_active": true, "kinetic_energy": "S 92%", "motion": "stretches Cr–S"}, {"frequency_cm-1": 273, "symmetry": "B1g", "relative_intensity": null, "raman_active": true, "kinetic_energy": "S 93%", "motion": "stretches Cr–S"}, {"frequency_cm-1": 280, "symmetry": "B3u (∥ a)", "relative_intensity": 1, "raman_active": false, "kinetic_energy": "S 96%", "motion": "stretches Cr–S"}, {"frequency_cm-1": 285, "symmetry": "Au", "relative_intensity": null, "raman_active": false, "kinetic_energy": "S 68%, Cr 32%", "motion": "stretches Cr–S"}, {"frequency_cm-1": 288, "symmetry": "Ag", "relative_intensity": null, "raman_active": true, "kinetic_energy": "S 91%"}, {"frequency_cm-1": 289, "symmetry": "B2u (∥ b)", "relative_intensity": 73, "raman_active": false, "kinetic_energy": "S 66%, Cr 34%", "motion": "stretches Cr–S"}, {"frequency_cm-1": 298, "symmetry": "B1u (∥ c)", "relative_intensity": 4, "raman_active": false, "kinetic_energy": "S 96%"}, {"frequency_cm-1": 303, "symmetry": "B3u (∥ a)", "relative_intensity": 53, "raman_active": false, "kinetic_energy": "S 54%, Cr 46%", "motion": "stretches Cr–S"}, {"frequency_cm-1": 303, "symmetry": "B2g", "relative_intensity": null, "raman_active": true, "kinetic_energy": "S 85%", "motion": "stretches Cr–S"}, {"frequency_cm-1": 309, "symmetry": "B3g", "relative_intensity": null, "raman_active": true, "kinetic_energy": "S 78%, Cr 22%", "motion": "stretches Cr–S"}, {"frequency_cm-1": 311, "symmetry": "B1u (∥ c)", "relative_intensity": 8, "raman_active": false, "kinetic_energy": "S 80%, Cr 19%", "motion": "stretches Cr–S"}, {"frequency_cm-1": 311, "symmetry": "B1g", "relative_intensity": null, "raman_active": true, "kinetic_energy": "S 76%, Cr 24%", "motion": "stretches Cr–S"}, {"frequency_cm-1": 319, "symmetry": "Ag", "relative_intensity": null, "raman_active": true, "kinetic_energy": "S 61%, Cr 39%", "motion": "stretches Cr–S"}, {"frequency_cm-1": 319, "symmetry": "B2g", "relative_intensity": null, "raman_active": true, "kinetic_energy": "S 70%, Cr 29%", "motion": "stretches Cr–S"}, {"frequency_cm-1": 325, "symmetry": "B3u (∥ a)", "relative_intensity": 4, "raman_active": false, "kinetic_energy": "S 94%", "motion": "stretches Cr–S"}, {"frequency_cm-1": 327, "symmetry": "B2g", "relative_intensity": null, "raman_active": true, "kinetic_energy": "S 94%", "motion": "stretches Cr–S"}, {"frequency_cm-1": 327, "symmetry": "Ag", "relative_intensity": null, "raman_active": true, "kinetic_energy": "S 68%, Cr 32%", "motion": "stretches Cr–S"}, {"frequency_cm-1": 333, "symmetry": "B1u (∥ c)", "relative_intensity": 0, "raman_active": false, "kinetic_energy": "S 79%, Cr 21%", "motion": "stretches Cr–S"}, {"frequency_cm-1": 341, "symmetry": "Ag", "relative_intensity": null, "raman_active": true, "kinetic_energy": "S 95%", "motion": "stretches Cr–S"}, {"frequency_cm-1": 357, "symmetry": "B2g", "relative_intensity": null, "raman_active": true, "kinetic_energy": "S 67%, Cr 33%", "motion": "stretches Cr–S"}, {"frequency_cm-1": 360, "symmetry": "B1u (∥ c)", "relative_intensity": 68, "raman_active": false, "kinetic_energy": "S 53%, Cr 47%", "motion": "stretches Cr–S"}, {"frequency_cm-1": 383, "symmetry": "B3u (∥ a)", "relative_intensity": 5, "raman_active": false, "kinetic_energy": "S 54%, Cr 45%", "motion": "stretches Cr–S"}]}, "ground_state": {"method": "r²SCAN", "program": "our DFT code", "energy_above_hull_meV_per_atom": 0, "magnetic_order_without_4f_moments": "antiferromagnetic"}, "notes_on_the_results": {"notes": ["HSE06 gave no electronic permittivity. The response to a field didn't converge with the k-points of our usual mesh, and no finer one was run. So PBEsol stood in for HSE06, with a U of 2.8 eV on Cr. In our tests PBEsol+U's value was 8 to 34% above HSE06's in seven magnets, and 81% in one with a narrow gap, so it doesn't compare well with another crystal's in HSE06.", "The Born charges, as means over directions and each element's atoms, are 4.29 for Sm, 2.42 for Cr and −2.24 for S. A line's dipole needn't follow from the mean Born charges, since their principal values run from 1.38 to 3.67 for Cr and from −3.27 to −1.34 for S.", "The remaining notes are on the crystal's structure and ground state.", "Against the structure on which the magnetic orders were first compared, the lowest one's relaxation strains the crystal by up to 1.6% and shifts atoms by up to 0.07 Å.", "Without a U, the gap in r²SCAN of a compound with moments on an open d shell can be several times too narrow."]}, "run_times": {"this_property": ["Our DFT code, r²SCAN finite-difference Γ-point phonons with their ground state (20 atoms, 112 k-points, spin-polarised): 30 min on 16 vCPUs (Intel Xeon).", "Our DFT code, r²SCAN single point with Berry-phase polarisation, 21 runs (20 atoms, 150 k-points, spin-polarised): 36 s to 2.4 min each on 16 vCPUs, summing to 37 min.", "Our DFT code, HSE06 single point (20 atoms, 24 k-points, spin-polarised): 11 min on 16 vCPUs (Intel Xeon).", "Our DFT code, HSE06 DFPT permittivity and Born charges with their ground state (20 atoms, 24 k-points, spin-polarised): 76 min on 32 vCPUs (Intel Xeon).", "Our DFT code, PBEsol+U single point, 12 runs (20 atoms, spin-polarised): from 39 s to 61 s (both of those: 24 k-points) on 4 vCPUs, summing to 9.8 min.", "Our DFT code, PBEsol+U single point (20 atoms, 112 k-points, spin-polarised): 49 s on 16 vCPUs (Intel Xeon).", "Our DFT code, PBEsol+U search for the lowest filling of the orbitals, 2 runs (20 atoms, 8 k-points, spin-polarised, light settings): 16 to 25 s each on 4 vCPUs.", "Our DFT code, PBEsol+U single point with band energies, 2 runs (20 atoms, 112 k-points, spin-polarised): 79 s (bands at 4 k-points) and 2.1 min (bands at 96 k-points) on 16 vCPUs (Intel Xeon).", "Our DFT code, PBEsol+U DFPT permittivity and Born charges with their ground state (20 atoms, 112 k-points, 1,080-point k-mesh for the field's response in a reduced basis, spin-polarised): 13 min on 32 vCPUs (Intel Xeon).", "Together these used 70 vCPU-hours."]}}